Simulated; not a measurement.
{"formula": "Y2PtSi2", "space_group": "C2/m", "property": "Bader charges", "method": {"name": "r²SCAN, with Bader's analysis of the density", "program": "our DFT code", "known_error": "In our tests on over 100 crystals, our DFT code's and VASP's mean charges of an element differed by 0.01 e in the median, and by about 0.3 e at most, in perchlorates, where our DFT code's match a calculation with all the electrons."}, "notes": ["Sites are numbered by element in the order of the structure's list, and are given only where an element's atoms differ by 0.05 e or more.", "A Bader charge is not an oxidation state: in a salt it's usually smaller, and in an alloy it also counts how the atoms share the space.", "Our own script averages the atoms' charges, and gives any maximum of the density on a bond between two like atoms of a non-metal or metalloid to those atoms.", "Electrons between the atoms, as in an electride, count as an atom's unless the density has a maximum there.", "The values leave out spin–orbit coupling.", "The remaining notes are on the crystal's structure and ground state.", "r²SCAN can give a metal moments that are too large, or that the real one lacks, and can choose the wrong order."], "structure": {"cell": {"a": 10.365, "b": 4.277, "c": 10.233, "beta": 118.26}, "sites": [["Y", "4i", 0.0096, 0, 0.3259], ["Y", "4i", 0.1903, 0, 0.1064], ["Pt", "4i", 0.269, 0, 0.6562], ["Si", "4i", 0.3596, 0, 0.4434], ["Si", "4i", 0.4874, 0, 0.114]], "relaxed_in": "r²SCAN", "starting_structure": "a calculated one from the Open Quantum Materials Database"}, "values": {"mean_charges_e": {"Y": 1.64, "Pt": -1.8, "Si": -0.74}, "charges_of_unlike_sites_e": {"Y1": 1.69, "Y2": 1.59, "Si1": -0.18, "Si2": -1.3}, "mean_basin_volumes_Å3": {"Y": 15.7, "Pt": 25.5, "Si": 21.5}}, "ground_state": {"method": "r²SCAN", "program": "our DFT code", "energy_above_hull_meV_per_atom": 15, "magnetic_order": "ferromagnetic", "kind_of_order_is_decided_in_this_method": false}, "run_times": {"this_property": ["Our DFT code, r²SCAN single point with Bader charges (10 atoms, 480 k-points, spin-polarised): 48 s on 16 vCPUs (AMD EPYC)."]}}